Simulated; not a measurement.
{"formula": "MnPd6Sb2", "space_group": "C2/m", "property": "altermagnetism and spin splitting", "method": {"name": "r²SCAN", "program": "dft", "known_error": "Its classing of a given order agreed with a second analysis for all 137 antiferromagnets in our tests, so it is as sure as the calculated order and structure."}, "notes": ["The values leave out spin–orbit coupling.", "The remaining notes are on the crystal's structure and ground state.", "r²SCAN can give a metal moments that are too large, or that the real one lacks, and can choose the wrong order."], "structure": {"cell": {"a": 8.728, "b": 4.213, "c": 8.283, "beta": 105.48}, "sites": [["Mn", "2a", 0, 0, 0], ["Pd", "4i", -0.0029, 0, 0.6802], ["Pd", "4i", 0.3367, 0, 0.4351], ["Pd", "4i", 0.3499, 0, 0.0876], ["Sb", "4i", 0.3155, 0, 0.7522]], "relaxed_in": "r²SCAN", "starting_structure": "a calculated one from the Alexandria database"}, "values": {"is_altermagnet": false, "largest_spin_moment_within_a_sphere_μB": 4.16}, "ground_state": {"method": "r²SCAN", "program": "dft", "energy_above_hull_meV_per_atom": 46, "magnetic_order": "antiferromagnetic"}, "notes_on_the_results": {"notes": ["In the calculated order, spins are parallel out to 7.68 Å, and opposed in all of the Mn–Mn pairs at 8.28 Å and in none at 8.43 Å. The real crystal's pattern can be another.", "It isn't an altermagnet, since a translation takes one spin's atoms to the other's, which makes the two spins' bands the same at every k-point. None of the orders that were searched is one."]}}